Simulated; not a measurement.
{"formula": "Ga7Al2", "space_group": "P-31m", "property": "Bader charges", "method": {"name": "r²SCAN, with Bader's analysis of the density", "program": "our DFT code", "known_error": "In our tests on over 100 crystals, our DFT code's and VASP's mean charges of an element differed by 0.01 e in the median, and by about 0.3 e at most, in perchlorates, where our DFT code's match a calculation with all the electrons."}, "notes": ["Sites are numbered by element in the order of the structure's list, and are given only where an element's atoms differ by 0.05 e or more.", "A Bader charge is not an oxidation state: in a salt it's usually smaller, and in an alloy it also counts how the atoms share the space.", "Our own script averages the atoms' charges, and gives any maximum of the density on a bond between two like atoms of a non-metal or metalloid to those atoms.", "Electrons between the atoms, as in an electride, count as an atom's unless the density has a maximum there."], "structure": {"cell": {"a": 5.02, "c": 7.12}, "sites": [["Ga", "1a", 0, 0, 0], ["Ga", "6k", 0.3367, 0, 0.3311], ["Al", "2c", "1/3", "2/3", 0]], "relaxed_in": "r²SCAN", "starting_structure": "a calculated one from the Alexandria database"}, "values": {"mean_charges_e": {"Ga": -0.14, "Al": 0.49}, "charges_of_unlike_sites_e": {"Ga1": -0.3, "Ga2": -0.11}, "mean_basin_volumes_Å3": {"Ga": 17.9, "Al": 14.9}}, "ground_state": {"method": "r²SCAN", "program": "our DFT code", "energy_above_hull_meV_per_atom": 126, "magnetic_order": "none"}, "run_times": {"this_property": ["Our DFT code, r²SCAN single point with Bader charges (9 atoms, 700 k-points): 19 s on 4 vCPUs (AMD EPYC)."]}}